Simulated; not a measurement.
{"formula": "Ni2IrSi", "space_group": "Fmmm", "property": "magnetic ground state among collinear orders", "method": {"name": "r²SCAN", "program": "dft", "known_error": "On metals of V to Ni other than oxides and halides in our tests, it told rightly whether a magnet has a net moment or is an antiferromagnet in 82 of 96, made strong magnets' net moments 14% too large on average, and gave moments to 13 of 22 that have no magnetic order. Its competing phases and elements may have used any of our builds. Put on one zero, their energies agreed within 0.13 meV per atom in nine of ten, but about one magnetic run in fifty ended in another state."}, "notes": ["The moments are spins alone, and a site's is that within a sphere whose radius is about 0.4 of its atom's shortest bond.", "A label such as Ni1 counts that element's sites, in the structure's order.", "The values with spin–orbit coupling rest on a further run, with no atom moved and the spins started along c. All the others leave it out.", "Moments that are too large can reverse the polarisation's sign, as they do in iron.", "In our tests r²SCAN made most magnetic metals' net moments too large, a few by over half. A weak moment can be several times too large, and even a large one may not be real."], "caution": "Some of these results are doubtful; see the notes after them.", "structure": {"cell": {"a": 6.801, "b": 7.263, "c": 7.555}, "sites": [["Ni", "8f", 0.25, 0.25, 0.25], ["Ni", "8i", 0, 0, 0.2169], ["Ir", "8g", 0.2936, 0, 0], ["Si", "8h", 0, 0.2273, 0]], "relaxed_in": "r²SCAN", "starting_structure": "a calculated one from the Alexandria database"}, "values": {"magnetic_order": "ferromagnetic", "kind_of_order_is_decided_in_this_method": false, "net_moment_μB_per_formula_unit": 0.87, "magnetisation_T": 0.22, "site_moments_μB": {"Ni1": 0.39, "Ni2": 0.4, "Ir": 0.17}, "spin_polarisation_at_fermi_level_percent": -10, "with_spin_orbit": {"sizes_of_spin_moments_μB": {"Ni": 0.37, "Ir": 0.16}, "net_spin_moment_μB_per_formula_unit": 0.81}, "without_it_on_the_same_k_points": {"sizes_of_spin_moments_μB": {"Ni": 0.39, "Ir": 0.17}, "net_spin_moment_μB_per_formula_unit": 0.84}, "list_of_orders": [{"order": "parallel spins", "energy_meV_per_magnetic_atom": 0}, {"order": "spins opposed in all of the Ni2–Ni2 pairs at 3.28 Å and none of the Ni1–Ni1 pairs at 3.40 Å (no moment on Ir)", "energy_meV_per_magnetic_atom": 4.8}, {"order": "spins opposed in all of the Ni1–Ni1 pairs at 3.40 Å (0.2 μB on only half of the Ni and no moment on Ir)", "energy_meV_per_magnetic_atom": 6.3}]}, "ground_state": {"method": "r²SCAN", "program": "dft", "energy_above_hull_meV_per_atom": 19}, "notes_on_the_results": {"notes": ["By their coarse meshes of k-points, the list's energies can be several meV off.", "The polarisation is averaged over about 0.1 eV, and is negative since it favours the minority spin.", "The magnetic order is undecided, since the lowest states are too close to rank with confidence. One of them has opposed spins and no net moment, and the values are for another. DFT often gives a metal weak moments that the real one lacks, so this one's may not be real.", "This is the lowest state found from 38 collinear starts. The list's distances and energies, per Ni, are from rougher runs with fewer k-points, on the structure relaxed from parallel spins. With the two compared states relaxed and with the full k-points, the best other state lies 3.4 meV per Ni higher. The list leaves out the state without moments, which lies at +7.0."]}}